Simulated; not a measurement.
{"formula": "Ba6NpO8", "space_group": "Fm-3m", "property": "refractive index and optical absorption", "method": {"name": "r²SCAN by independent particles, moved to HSE06's gap, without excitons, local fields, phonons or spin–orbit coupling", "program": "dft", "known_error": "We have no test on magnets, and in our tests on 54 other crystals with direct gaps over 1.2 eV, it missed the refractive index measured below the gap by 3% on average."}, "notes": ["Spin–orbit coupling, which is left out, splits a partly filled f shell, and may change the gap and this spectrum markedly.", "The onsets share the error of HSE06's gap. We have no test on such magnets, and in our tests on four magnetic dioxides of actinides HSE06 missed the measured gap by 0.3 eV on average.", "The remaining notes are on the crystal's structure and ground state.", "A partly filled 5f shell has several states in r²SCAN, and a calculation can end in one that is up to 0.1 eV per atom above the lowest, with another gap and another ranking of the magnetic orders.", "The ground state's moments on neptunium are the spins alone, without the orbital moments that spin–orbit coupling brings. The real moments on neptunium, and their order, may be quite different, or they may vanish.", "r²SCAN puts the filled 5f levels of neptunium too high and the empty ones too low, so the real gap may be much wider than r²SCAN's, as it was by 1.5 to 2 eV in our tests of three dioxides.", "r²SCAN can choose the wrong magnetic order, or give one to a crystal that really has none."], "caution": "Some of these results are doubtful; see the notes after them.", "values": {"refractive_index_at_long_wavelengths": 1.88, "electronic_permittivity": 3.53, "refractive_index_at_589_nm": 1.94, "abbe_number": null, "onset_of_direct_absorption_at_1_per_μm_eV": 2.63, "onset_above_band_gap_eV": 0.09, "onset_of_direct_absorption_at_10_per_μm_eV": 5.24, "direct_absorption_at_589_nm_per_μm": 0, "efficiency_of_an_ideal_solar_cell_0.5_μm_thick_by_direct_absorption_percent": 9.8}, "structure": {"cell": {"a": 10.91}, "sites": [["Ba", "24d", 0, 0.25, 0.25], ["Np", "4a", 0, 0, 0], ["O", "8c", 0.25, 0.25, 0.25], ["O", "24e", 0.208, 0, 0]], "relaxed_in": "r²SCAN", "starting_structure": "a calculated one from the Alexandria database"}, "ground_state": {"method": "r²SCAN", "program": "dft", "energy_above_hull_meV_per_atom": 26, "magnetic_order": "antiferromagnetic", "kind_of_order_is_decided_in_this_method": false}, "notes_on_the_results": {"notes": ["Every transition is moved up by 1.52 eV, which makes the least direct gap 2.54 eV, as in HSE06. That is also its band gap.", "The transition across r²SCAN's least direct gap is forbidden or nearly so: its Kane energy 2|p|²/m is under 0.01 eV. No transition at that point up to 3.0 eV higher has a mean Kane energy of 1 eV.", "The polarisations' onsets lie close together: their spread, from where one reaches 1 per μm to where all do, is 0.05 eV.", "Up to 10 eV, the mean ε₂, smoothed by 0.1 eV, has peaks of 0.61 at 3.0 eV and 5.3 at 9.8 eV.", "The mean index rises by 0.0939 from 656 to 486 nm, for an Abbe number of 10.0, which doesn't count, since the crystal absorbs at or near those wavelengths.", "Sunlight (AM1.5G) offers 5.7 mA/cm² above the band gap of 2.54 eV, of which a film 500 nm thick on a mirror, with no reflection at its front, absorbs 4.8. With only the radiative loss of a perfect absorber with that gap, a film's efficiency would be 9.8%. That is as uncertain as the absorption near the edge.", "The shift exceeds the gap that it corrects, so the strength of the absorption near the edge is uncertain. Where that absorption is strong, the index is uncertain too, even at long wavelengths. In a magnet one shift for all transitions is crude, and those within an ion's own shell, which colour many such crystals, are missing. Its magnetic order, with its orbitals, has less symmetry than the given structure, and so adds to any difference between polarisations. Domains, or warmth, would average that part out. With Np, spin–orbit coupling could lower the edge by anything from almost nothing to about 1.2 eV, and no value from this spectrum is corrected for that. If p, d or f levels of Np form a band edge, spin–orbit coupling mixes them, which can brighten a weak or forbidden transition, though not one that parity forbids. r²SCAN misplaces the f levels of Np, so the transitions from or to them are unreliable.", "The order of its spins splits polarisations that the given structure makes alike, so the spread of the onsets is unsure, and the birefringence may owe something to that order.", "The remaining notes are on the crystal's structure and ground state.", "The magnetic order is undecided, since the states that were compared may fill their orbitals differently.", "Against the structure on which the magnetic orders were first compared, the lowest one's relaxation strains the crystal by up to 1.5%."]}, "run_times": {"this_property": ["HSE06 single point with band energies, 2 runs (30 atoms, 16 k-points, bands at 2 k-points, spin-polarised): 3.6 to 13 min each on 32 vCPUs (AMD EPYC).", "PBEsol+U single point, 7 runs (30 atoms, 4 k-points, spin-polarised): 11 s to 8.9 min each on 4 vCPUs, summing to 25 min.", "PBEsol+U search for the lowest filling of the orbitals (30 atoms, 4 k-points, spin-polarised, light settings): 16 min on 4 vCPUs (Intel Xeon 6975P-C).", "r²SCAN single point with independent-particle optics, stopped by an error (30 atoms, 64 k-points, 206 empty bands, spin-polarised): 51 s on 16 vCPUs (Intel Xeon).", "r²SCAN single point with independent-particle optics, 2 runs (30 atoms, 64 k-points, spin-polarised): 61 s (1 k-point for the optics, 127 empty bands) and 83 min (206 empty bands, k·p interpolation between the k-points) on 16 vCPUs (Intel Xeon).", "Together these used 34 vCPU-hours."]}}